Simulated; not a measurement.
{"property": "core-level binding energies and their shifts (XPS)", "surface": "bare anatase TiO₂(101)", "species": "CO (carbon monoxide), adsorbed whole. Its C is bonded to 1 Ti of the surface.", "structure_from": "r²SCAN+rVV10 in our DFT code relaxed it, after a search with a learned potential. It's the lowest structure found in which the adsorbate stays whole, and its reactions, which may lead lower, weren't searched for. In that functional it lies at -0.51 eV from the clean slab and the free adsorbate.", "series": ["Core levels after adsorption of light diatomic gases on bare anatase TiO₂(101), changing the molecule", "Core levels after adsorption of CO on bare oxides, changing the oxide", "Core levels after adsorption of CO on bare TiO₂ and SrTiO₃, changing the form and face"], "slab": "The slab was cut from the bulk crystal, with 4 corrugated layers, of which the lowest is held. Its back is bare and relaxed. Here its cell has 97 O, 48 Ti and C in all, on 1.16 nm², which makes 0.86 of the added species per nm².", "definition": "A binding energy is the energy that takes one electron out of that atom's core shell, with the other electrons relaxed and the nuclei held, as in the main line of an X-ray photoelectron spectrum (XPS). It counts from the clean face's vacuum level, with the substrate's own lines held where they are on the clean face, as spectra are aligned in practice. A measured spectrum counts from the sample's Fermi level, and so lies several eV lower, so it's the distances between the lines here, the substrate's included, that compare with one. A shift is this line less the other, so that a positive one is a higher binding energy. Its initial-state part is the change in the depth of the shell's Kohn–Sham level without a hole, and its final-state part is the rest, which is negative where the hole is better screened. Satellites, multiplets and vibrations are left out.", "method": "Plane-wave PAW DFT in VASP 6.6.1, in r²SCAN, HSE06 and PBEsol, all on that one structure, with a cutoff of 450 eV, real-space projectors, Gaussian smearing of 0.05 eV, the Γ point, and the Coulomb kernel cut off across the vacuum. The PAW files are O, Ti_sv and C. Each energy is the difference of two self-consistent total energies, with and without the hole (ΔSCF). The hole is spherical and has no spin, and the rest of the core is frozen. The runs have no spin. The electron leaves the slab. Our own classical correction turns the thin slab, with a hole in every cell, into a thick solid with one hole. It treats the hole as a charge in a layered dielectric (after Komsa and Pasquarello, Phys. Rev. Lett. 110, 095505, 2013), whose permittivity is the slab's own answer to a field in r²SCAN. With a hole the bands' fillings are held, with few or no empty bands, so VASP's warnings of too few bands and of their order are expected. The energy is minimised until a step gains under 3 meV, or for at most 16 steps (twice, if those still gain over 30), in PBEsol from the ground state's orbitals, and then in each other functional from the last one's. That aims at the state which grows out of the ground state, though where the hole pulls an empty level down, electrons can drift into it. Charges are Bader's, from critic2, and count the hole's own. They're only a rough guide to a shift, since a hole makes its atom's basin swell, and the border between two atoms of one element moves easily. So a species' gain of Bader electrons overstates what the hole draws from the slab, most of all where its atom is bonded to the surface. A bond here is a distance within about 0.4 Å of the sum of two covalent radii.", "scale": "The calculation gives only differences, so each functional is made to match one measured line of each element, which no shift depends on: C 1s at 290.84 eV in CH4 gas (as given by Wang and Chong, 2025); O 1s at 539.9 eV in H2O gas (as given by Ozaki et al., 2016); Ti 2p3/2 at 453.8 eV from the Fermi level in titanium (as given by the X-Ray Data Booklet), with HSE06 made to match r²SCAN on TiCl4 gas instead. ", "known_errors": "Our lab check was on OH, water and small molecules on oxides, half of them on TiO₂. r²SCAN missed 14 measured shifts between two lines of one element in one sample by 0.30 eV on average, or 11% of their mean size (HSE06 by 0.31 eV and PBEsol by 0.29 eV), and by 1.1 at most, and had the right sign in 14 of the 14 of 0.2 eV or more. It missed 4 distances between lines of unlike elements by 0.34 eV on average, or 0.16% (HSE06 by 0.26 eV and PBEsol by 0.53 eV), and by 0.5 at most. That met our own marks. A transition metal's own line in a compound is less sure: r²SCAN missed 6 measured shifts of Ti, Cr, Fe and Co between gases by 0.45 eV on average, or 18% (HSE06 by 0.30 eV). The scale of Ti is set in a metallic crystal, and carries over to other materials less well. On such scales r²SCAN's binding energies of gases were off from measurements by -0.1 to +0.1 eV for Sn, -1.2 to -0.3 eV for Ti, -1.1 to -0.3 eV for Cr, +0.3 to +0.4 eV for Fe and +0.2 to +0.9 eV for Co (at most 0.3%), and no other element was tested. A distance between such a line and another element's has that error too, and shifts between like compounds should be surer. On the molecules by which we chose the PAW files, r²SCAN's shifts differed on average from those of all-electron PySCF, whose whole core relaxes, by 0.05 eV for C (1%; 10 molecules; 0.03 eV in the final-state part alone), 0.03 eV for O (2%; 8 molecules; 0.05 eV in the final-state part alone) and 0.09 eV for Ti (3%; 3 molecules; 0.10 eV in the final-state part alone). In tests on a few insulators and semiconductors, a line moved by 0.03 eV on average and 0.16 at most with the holes twice as far apart, at the same coverage (21 holes, in PBEsol); by 0.03 eV on average and 0.10 at most with a thicker slab (9 holes, in PBEsol); by 0.01 eV on average and 0.08 at most with a finer k-mesh (15 holes, in PBEsol); by 0.03 eV on average and 0.13 at most with a cutoff of 600 eV and exact projectors (9 holes, in r²SCAN). Between our thin slabs of one compound, the distance of the substrate's own lines from each other varies by up to about 0.4 eV (0.7 in SrTiO₃). No shift of a surface species from a free molecule was checked against measurements, and such a one also has the error of the face's vacuum level. The lines are for this coverage, and include the field of the species in the other cells. In three PBEsol tests outside metals, a quarter of the coverage moved a line by 0.14 to 0.37 eV, or 14 to 27% of the species' change to the vacuum level. A line also depends on its structure: bonds 0.02 Å shorter moved one molecule's Hf 4f by 0.22 eV.", "substrate": {"about": "Its own lines are of a hole on one atom near the clean slab's middle, which is only 6 Å under its outermost atoms, moved by their initial-state shifts to the mean of that element's atoms there.", "binding_energy_eV": {"Ti 2p3/2": {"r²SCAN": 463.4, "HSE06": 463.7, "PBEsol": 462.98}, "O 1s": {"r²SCAN": 535.58, "HSE06": 535.64, "PBEsol": 535.67}}, "electronic_permittivity_in_the_slab's_middle_in_r²SCAN": 5.3, "change_of_the_vacuum_level_from_the_clean_face's_in_r²SCAN_eV": -0.25}, "lines": [{"line": "C 1s", "atom": "C1", "which_is": "C in CO, bonded to O, and to Ti of the surface", "atoms_like_it_with_itself": 1, "bond_lengths_ang": {"O": [1.12], "surface Ti": [2.48]}, "height_over_the_clean_face's_outermost_heavy_atom_ang": 1.4, "rerun": "So r²SCAN and HSE06 were run again from r²SCAN's own ground state, which stops sooner, with less of that transfer, and those are the values here. Where a transfer is real, the first value may be the better one. PBEsol's correction for the images takes the new dipole too. At first r²SCAN gave 294.11 eV.", "doubt": "Its energy was slow to settle, probably as electrons drifted into a level that the hole pulls down. So every functional's value may include some or all of that transfer, and a measured line may be split, or lie higher. ", "binding_energy_eV": {"r²SCAN": 294.3, "HSE06": 295.01, "PBEsol": 294.09}, "shifts": [{"from": "free CO's C bonded to O", "eV": {"r²SCAN": -2.04, "HSE06": -1.51, "PBEsol": -2.3}, "initial-state_part_in_r²SCAN_eV": 1.22, "final-state_part_in_r²SCAN_eV": -3.26}], "in_r²SCAN": {"bader_charge_without_and_with_the_hole_e": [1.14, 0.81], "species'_gain_of_bader_electrons_with_the_hole": 0.59, "correction_for_the_hole's_images_already_included_eV": 3.19}}, {"line": "O 1s", "atom": "O2", "which_is": "O in CO, bonded to C", "atoms_like_it_with_itself": 1, "bond_lengths_ang": {"C": [1.12]}, "height_over_the_clean_face's_outermost_heavy_atom_ang": 2.4, "doubt": "Its energy was slow to settle, probably as electrons drifted into a level that the hole pulls down. So every functional's value may include some or all of that transfer, and a measured line may be split, or lie higher. ", "binding_energy_eV": {"r²SCAN": 541.24, "HSE06": 541.54, "PBEsol": 541.12}, "shifts": [{"from": "the substrate's own line", "eV": {"r²SCAN": 5.66, "HSE06": 5.9, "PBEsol": 5.45}, "initial-state_part_in_r²SCAN_eV": 3.24, "final-state_part_in_r²SCAN_eV": 2.42}, {"from": "free CO's O bonded to C", "eV": {"r²SCAN": -1.41, "HSE06": -1.07, "PBEsol": -1.62}, "initial-state_part_in_r²SCAN_eV": 1.05, "final-state_part_in_r²SCAN_eV": -2.46}], "in_r²SCAN": {"bader_charge_without_and_with_the_hole_e": [-1.11, -0.62], "species'_gain_of_bader_electrons_with_the_hole": 0.4, "correction_for_the_hole's_images_already_included_eV": 3.42}}, {"line": "Ti 2p3/2", "atom": "Ti3", "which_is": "surface Ti bonded to 5 O, and to C of the species", "atoms_like_it_with_itself": 1, "bond_lengths_ang": {"O": [1.81, 1.83, 1.97, 1.97, 2.04], "species C": [2.48]}, "height_over_the_clean_face's_outermost_heavy_atom_ang": -0.8, "binding_energy_eV": {"r²SCAN": 463.38, "HSE06": 463.63, "PBEsol": 462.97}, "shifts": [{"from": "the substrate's own line", "eV": {"r²SCAN": -0.02, "HSE06": -0.07, "PBEsol": -0.02}, "initial-state_part_in_r²SCAN_eV": -0.25, "final-state_part_in_r²SCAN_eV": 0.23}], "in_r²SCAN": {"bader_charge_without_and_with_the_hole_e": [2.27, 2.08], "correction_for_the_hole's_images_already_included_eV": 3.0}}], "agreement_of_the_functionals": {"shifts_whose_sign_they_agree_on": 3, "shifts_whose_sign_they_disagree_on": 0, "other_shifts_within_0.1_eV_of_zero_in_one_or_more": 1, "their_mean_span": "0.46 eV, or 20% of the shifts' mean size"}, "clean_face's_top_atoms'_binding_energies_in_r²SCAN_eV": ["O bonded to 2 Ti, 0.0 Å deep: 535.58", "Ti bonded to 5 O, 0.9 Å deep: 463.26", "O bonded to 3 Ti, 0.6 Å deep: 535.92", "Ti bonded to 6 O, 1.4 Å deep: 463.46", "O bonded to 3 Ti, 1.4 Å deep: 535.66", "O bonded to 3 Ti, 2.4 Å deep: 536.18"], "structure": {"about": "In Å, with z along the outward normal. The atoms with lines are numbered, and the rest of the species and the slab's nearest atoms follow.", "cell_ang": [[11.325, 0.0, 0.0], [0.0, 10.247, 0.0], [0.0, 0.0, 26.0]], "atoms": ["C1 0.00 0.00 0.00", "O2 0.00 -0.51 1.00", "Ti3 0.00 1.07 -2.23", "O 0.00 2.03 -3.77", "O 0.00 2.71 -1.41", "O -1.90 0.58 -2.11", "O 1.91 0.58 -2.11", "O 0.00 -0.86 -2.88", "Ti 0.00 3.85 -2.84", "Ti 1.89 -1.25 -2.88", "Ti -1.89 -1.25 -2.88", "O -1.87 -2.42 -1.45", "O 1.87 -2.42 -1.45"]}, "run_times": ["the ground state of a slab in VASP, in PBEsol and then r²SCAN and then HSE06, with its answer to a field (146 atoms): 6,067 s on 16 vCPUs (AMD EPYC).", "a core hole of a slab in VASP, in PBEsol and then r²SCAN and then HSE06, 3 runs (146 atoms): 2,086 to 3,377 s each on 16 vCPUs (AMD EPYC, Intel Xeon).", "a core hole of a slab in VASP, in r²SCAN and then HSE06 (146 atoms): 3,197 s on 16 vCPUs (Intel Xeon)."]}